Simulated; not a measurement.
{"title": "On ScF₃(100) at its fivefold site, Si(CH₃)₄ hands one CH₃ to one Sc atom, and leaves with one of the surface's halogen atoms", "sort": "barrier of a ligand exchange", "process": "A model of a step in thermal atomic layer etching. Materials and reagents are varied systematically, so this pair needn't be a known or workable etch.", "equation": "F* + Si(CH₃)₄ → CH₃* + SiF(CH₃)₃", "notation": "A star marks what is bound to the surface. Each gas is the one written molecule, though some would condense or form dimers, as those of Al and Ga do strongly.", "surface": "ScF₃(100) at its fivefold site. The reacting atom is one of the top Sc atoms, chosen for its low coordination. It starts with 5 F as neighbours, of which no F is terminal. Only paths that hand the ligand to that atom were searched.", "series": [{"series": "On fluorides and fluorinated surfaces, Si(CH₃)₄ hands one CH₃ to a metal atom, and leaves with one of the surface's halogen atoms", "what_changes": "the surface", "here": "ScF₃(100) at its fivefold site"}, {"series": "On ScF₃(100) at its fivefold site, a reagent hands one CH₃ to one Sc atom, and leaves with one of the surface's halogen atoms", "what_changes": "the reagent", "here": "Si(CH₃)₄"}, {"series": "On ScF₃(100) at its fivefold site, Si(CH₃)₃L hands one L to one Sc atom, and leaves with one of the surface's halogen atoms", "what_changes": "the ligand L", "here": "CH₃"}, {"series": "On ScF₃(100) at its fivefold site, SiL₄ hands one L to one Sc atom, and leaves with one of the surface's halogen atoms", "what_changes": "the ligand L", "here": "CH₃"}], "method": {"slab": "The slab was cut from the crystal, at r²SCAN+rVV10's lattice, as a stoichiometric and nonpolar one whose ending the learned potential PET-MAD chose. Both its sides were relaxed in r²SCAN+rVV10 before its lowest atoms were held. For this record DFT relaxed all but the 35 held atoms of the slab's 120 (Sc₃₀F₉₀), in a periodic cell of 12.72 by 12.72 Å at 90° (1.62 nm²) that is 30 Å high.", "dft": "Plane-wave PAW DFT, with a cutoff of 570 eV (around which the plane waves fade out), the Γ point alone, Gaussian smearing of 0.02 eV and a dipole correction. Each gas is one molecule in a box, at the same cutoff. Structures were converged on r²SCAN+rVV10's own forces, to 0.03 eV/Å unless a doubt says otherwise, by our optimiser, in which a learned potential only chooses the next point. Each energy is then a single point with a search for lower electronic states, magnetic ones included. The values in HSE06-D3(BJ), rev-vdW-DF2, RPBE and ωB97M-V are such single points on r²SCAN+rVV10's structures, and not those methods' own minima or saddles. RPBE has no dispersion term, so can put a state that dispersion binds, as it does a large adsorbed molecule, far too high.", "search": "Paths were searched with the potential PET-MAD (PET-MAD-S 1.6, learned from r²SCAN without spin), with D3(BJ) added. From 64 choices of reacting atoms it relaxed 264 poses with the bonds half made, tried to climb from 48 of them to saddles, and drove the bonds from 20 other starts, and found 42 paths, repeats included. The choices were of these sorts: Si goes to a bridging F of the same Sc atom; Si goes to a terminal F that isn't bonded to that Sc atom. 3 of the lowest paths were then tried in DFT. The record gives one that runs downhill from the gas if there is one, and otherwise the lowest, preferring those without side reactions. Each saddle has a negative curvature in DFT, and was followed down on both sides. A lower path, or another reaction altogether, may exist. Any barrier between the gas and the path's start wasn't searched for in DFT. Where a path's products lie above its saddle, it was ranked mostly by their energy in the potential. The potential also searched for deeper bound states, from about 30 starts in which the ligand had already passed. In r²SCAN+rVV10, none had a rise to the products over 0.1 eV above the path's largest.", "zero_point_terms": "They are harmonic, from the vibrations of 16 atoms at and around the reacting bonds, with all the others held. None is given for a value whose free molecule isn't wholly among those atoms.", "warnings": "The optimiser's points go through the program's interface for dynamics, which can warn of a trajectory's energy whenever the search jumps to an unrelated structure. A real change of electronic state at a given structure shows against its single point, and is then listed as a doubt."}, "known_errors": ["This sort missed our check against the temperatures at which chlorosilanes begin to exchange Cl for F on fluoride powders, which tests only an order. Over 14 cases, the path's highest point over the free reagent in r²SCAN+rVV10 put 16 of 22 like pairs (73%) in the measured order, where the mark was 75% and chance gives 50%. No other reagent or sort of surface was tested. Si(CH₃)₄, which doesn't react, lay above SiCl₄ on 5 of the 5 fluorides that have both values, where the mark was 5 of 6. No single step's measured barrier was found.", "A search with twice the effort and another seed led DFT to a highest saddle or a product over 0.1 eV lower in 8 of 28 repeated cases (by up to 1.19 eV), and to another sort of outcome in 3. On bare oxides alone, it found a lower one in 4 of 7. A finer k-mesh changed 14 cases' energies by 0.003 eV on average (0.4% of their mean size), and by at most 0.01.", "Molecules and crystals passed our check of the changes between like cases, against measured or tabulated enthalpies, which include the vibrations that these energies lack. r²SCAN+rVV10's mean errors, with their shares of the enthalpies' mean size, were 0.17 eV (5%) for 19 sublimations of halides, 0.10 eV (9%) for 13 gaseous dimers and adducts, 0.31 eV (33%) for 9 gas reactions that each exchange two to four F for Cl (half of it from InF₃ alone) and 0.33 eV (35%) for 4 reactions that form gaseous acetylacetonates. In the first two groups its values mostly lie above the enthalpies. On r²SCAN+rVV10's structures the four shares were 4, 8, 50 and 52% in HSE06-D3(BJ); 11, 10, 39 and 46% in rev-vdW-DF2; 43, 42, 41 and 53% in RPBE; 4, 5, 35 and 24% in ωB97M-V.", "Energies are electronic ones, extrapolated to no smearing, with no zero-point, thermal or entropy terms and no spin–orbit coupling. They hold for this slab and coverage, and the slab's size wasn't varied for this case."], "doubts": ["Some of these results are doubtful; see the notes after them."], "reacting_bonds": {"site_and_mechanism": "Si goes to a terminal F that isn't bonded to that Sc atom", "bonds_to_form": ["C134–Sc23", "Si121–F111"], "bonds_to_break": ["Si121–C134"]}, "outcome": "One saddle was found on the path. The step's largest rise is from the path's start to the products apart.", "values": [{"quantity": "barrier", "definition": "The energy of the saddle less that of the path's start.", "eV": {"r²SCAN+rVV10": 1.82, "HSE06-D3(BJ)": 1.97, "rev-vdW-DF2": 1.89, "RPBE": 2.38, "ωB97M-V": 1.81}, "agreement": "The slab's 4 methods with dispersion span 0.16 eV, or 9% of r²SCAN+rVV10's value.", "zero_point_term_to_add_eV": {"r²SCAN+rVV10": -0.06}}, {"quantity": "saddle's energy from the gas", "definition": "The energy of the saddle less that of the reactants apart. It's negative where the saddle lies below the gas's level.", "eV": {"r²SCAN+rVV10": 0.97, "HSE06-D3(BJ)": 1.09, "rev-vdW-DF2": 1.2, "RPBE": 2.3, "ωB97M-V": 0.98}, "agreement": "The slab's 4 methods with dispersion agree on the sign, and span 0.23 eV, or 24% of r²SCAN+rVV10's value. RPBE, without dispersion, has the same sign as r²SCAN+rVV10."}, {"quantity": "reverse barrier", "definition": "The energy of the saddle less that of the path's end.", "eV": {"r²SCAN+rVV10": 0.88, "HSE06-D3(BJ)": 0.98, "rev-vdW-DF2": 0.87, "RPBE": 1.06, "ωB97M-V": 0.92}, "agreement": "The slab's 4 methods with dispersion span 0.11 eV, or 12% of r²SCAN+rVV10's value.", "zero_point_term_to_add_eV": {"r²SCAN+rVV10": 0.02}}, {"quantity": "largest rise", "definition": "Each method's own largest rise from one state to a later one, between the reactants and the products, among the states that it calculated. In r²SCAN+rVV10 it's from the path's start to the products apart.", "eV": {"r²SCAN+rVV10": 2.45, "HSE06-D3(BJ)": 2.49, "rev-vdW-DF2": 2.31, "RPBE": 2.38, "ωB97M-V": 2.43}, "agreement": "The slab's 4 methods with dispersion span 0.18 eV, or 7% of r²SCAN+rVV10's value."}, {"quantity": "adsorption energy", "definition": "The energy of the path's start less that of the reactants apart. It's negative where the gas binds, before it reacts. Only places near the reacting sites were searched.", "eV": {"r²SCAN+rVV10": -0.85, "HSE06-D3(BJ)": -0.87, "rev-vdW-DF2": -0.69, "RPBE": -0.08, "ωB97M-V": -0.84}, "agreement": "The slab's 4 methods with dispersion agree on the sign, and span 0.18 eV, or 21% of r²SCAN+rVV10's value. RPBE, without dispersion, has the same sign as r²SCAN+rVV10."}, {"quantity": "reaction energy", "definition": "The energy of the products apart less that of the reactants apart. It's negative where the step releases energy. The surface after was relaxed from this path's end, and may not be in its lowest form.", "eV": {"r²SCAN+rVV10": 1.6, "HSE06-D3(BJ)": 1.61, "rev-vdW-DF2": 1.62, "RPBE": 1.67, "ωB97M-V": 1.59}, "agreement": "The slab's 4 methods with dispersion agree on the sign, and span 0.03 eV, or 2% of r²SCAN+rVV10's value. RPBE, without dispersion, has the same sign as r²SCAN+rVV10."}, {"quantity": "reaction energy before anything leaves", "definition": "The energy of the path's end less that of the reactants apart.", "eV": {"r²SCAN+rVV10": 0.09, "HSE06-D3(BJ)": 0.11, "rev-vdW-DF2": 0.33, "RPBE": 1.24, "ωB97M-V": 0.05}, "agreement": "The slab's 4 methods with dispersion agree on the sign, and span 0.28 eV. RPBE, without dispersion, has the same sign as r²SCAN+rVV10."}, {"quantity": "desorption energy of what leaves", "definition": "The energy of the products apart less that of the path's end. It includes the surface's relaxation afterwards, and no barrier to it was searched for.", "eV": {"r²SCAN+rVV10": 1.51, "HSE06-D3(BJ)": 1.5, "rev-vdW-DF2": 1.29, "RPBE": 0.43, "ωB97M-V": 1.54}, "agreement": "The slab's 4 methods with dispersion agree on the sign, and span 0.25 eV, or 17% of r²SCAN+rVV10's value. RPBE, without dispersion, has the same sign as r²SCAN+rVV10."}, {"quantity": "reaction energy once the surface has settled", "definition": "The same equation's energy, with the surface after in the lowest form that a separate search found for the ligand on that atom. It was relaxed by DFT, at a cutoff of 570 eV throughout, and no path to it was calculated. This record's doubts don't cover that form. r²SCAN+rVV10 chose that product, and in RPBE the path's own is lower.", "eV": {"r²SCAN+rVV10": 1.1, "rev-vdW-DF2": 1.34, "RPBE": 1.92, "HSE06-D3(BJ)": 1.41, "ωB97M-V": 1.1}, "agreement": "The slab's 4 methods with dispersion agree on the sign, and span 0.31 eV, or 28% of r²SCAN+rVV10's value. RPBE, without dispersion, has the same sign as r²SCAN+rVV10."}], "rate_constants": {"about": "log₁₀ of rates in s⁻¹ over one saddle at one site, by harmonic transition-state theory. Each takes its method's energies, and r²SCAN+rVV10's quantum vibrations of the atoms that the zero-point terms cover, with those under 50 cm⁻¹ raised to that. The spread is that of the methods with dispersion. It isn't the whole error, since tunnelling, other paths, anharmonic motion and the other atoms' entropy are left out. None is given where a barrier is too low for the theory, or from a molecule that the method binds by under 3kT. They haven't been checked against measurements, and aren't rates of growth or etching.", "tables": [{"of": "From the path's start over the saddle. The molecule can desorb instead, so this doesn't rank gases by how readily they react. The products lie above this saddle, so the whole step can be far slower.", "rates": [{"celsius": 150, "log10_per_second": {"r²SCAN+rVV10": -8.8, "HSE06-D3(BJ)": -10.6, "rev-vdW-DF2": -9.7, "RPBE": null, "ωB97M-V": -8.7}, "spread_in_decades": 1.9}, {"celsius": 250, "log10_per_second": {"r²SCAN+rVV10": -4.8, "HSE06-D3(BJ)": -6.2, "rev-vdW-DF2": -5.5, "RPBE": null, "ωB97M-V": -4.7}, "spread_in_decades": 1.5}, {"celsius": 350, "log10_per_second": {"r²SCAN+rVV10": -2.0, "HSE06-D3(BJ)": -3.2, "rev-vdW-DF2": -2.6, "RPBE": null, "ωB97M-V": -1.9}, "spread_in_decades": 1.3}]}, {"of": "Backwards from the path's end over the saddle. The molecule can desorb instead, so this doesn't rank gases by how readily they react.", "rates": [{"celsius": 150, "log10_per_second": {"r²SCAN+rVV10": 0.9, "HSE06-D3(BJ)": -0.2, "rev-vdW-DF2": 1.1, "RPBE": -1.1, "ωB97M-V": 0.5}, "spread_in_decades": 1.3}, {"celsius": 250, "log10_per_second": {"r²SCAN+rVV10": 3.0, "HSE06-D3(BJ)": 2.0, "rev-vdW-DF2": 3.1, "RPBE": 1.3, "ωB97M-V": 2.6}, "spread_in_decades": 1.1}, {"celsius": 350, "log10_per_second": {"r²SCAN+rVV10": 4.3, "HSE06-D3(BJ)": 3.6, "rev-vdW-DF2": 4.5, "RPBE": 2.9, "ωB97M-V": 4.0}, "spread_in_decades": 0.9}]}]}, "states": {"about": "All of these are r²SCAN+rVV10's, unless a key names another method. An atom's number is its place in the cell, and a bonded neighbour is any atom within about 1.3 times the sum of the covalent radii, which at a saddle can be a mere contact. Energies count from the surface before the step, with any arriving gas far away. An imaginary wavenumber is from DFT's curvature along a direction that the optimiser's model gave, so its size is a lower limit. Stiff vibrations are the harmonic ones above 1300 cm⁻¹, of the atoms around the reacting bonds alone. A slab's gap and edges are those of the whole thin slab at its k-points, surface states and underside included, so they aren't the material's own. Where a molecule has no bound empty level, its LUMO is a state of its box. The dipole is the whole cell's, and is positive where its positive end is on top.", "in_order": [{"state": "the surface before the step", "is": "a minimum", "bonded_neighbours_Å": {"Sc23": "F70 1.92, F97 1.98, F98 1.99, F99 1.99, F92 1.99", "F111": "Sc22 1.83"}, "bader_charges_e": {"Sc23": 2.27, "F111": -0.69}, "gap_eV": {"r²SCAN+rVV10": 5.96, "HSE06-D3(BJ)": 7.66}, "band_edges_from_the_vacuum_eV": {"r²SCAN+rVV10": {"highest_filled": -10.08, "lowest_empty": -4.12}, "HSE06-D3(BJ)": {"highest_filled": -11.18, "lowest_empty": -3.52}}, "dipole_e_Å": 0.01}, {"state": "the arriving gas", "is": "a molecule of SiC₄H₁₂", "lengths_Å": {"Si121–C134": 1.87}, "stiff_vibrations_per_cm": [1454, 1455, 3019, 3096, 3097], "bonded_neighbours_Å": {"Si121": "C130 1.87, C134 1.87, C122 1.87, C126 1.87", "C134": "H135 1.09, H137 1.09, H136 1.09, Si121 1.87"}, "bader_charges_e": {"Si121": 2.94, "C134": -0.72}, "homo_lumo_gap_eV": {"r²SCAN+rVV10": 7.08, "HSE06-D3(BJ)": 7.36}}, {"state": "the path's start", "is": "a minimum", "energy_eV": -0.85, "lengths_Å": {"C134–Sc23": 2.53, "Si121–F111": 4.34, "Si121–C134": 1.91}, "stiff_vibrations_per_cm": [1439, 1454, 2971, 3087, 3101], "bonded_neighbours_Å": {"Sc23": "F70 1.97, F99 2.00, F92 2.00, F97 2.00, F98 2.01, C134 2.53", "F111": "Sc22 1.84", "Si121": "C122 1.86, C130 1.86, C126 1.86, C134 1.91", "C134": "H137 1.09, H136 1.10, H135 1.10, Si121 1.91, Sc23 2.53"}, "bader_charges_e": {"Sc23": 2.25, "F111": -0.71, "Si121": 2.94, "C134": -0.78, "sum over the atoms from the gas": 0.1}, "gap_eV": {"r²SCAN+rVV10": 4.05, "HSE06-D3(BJ)": 5.3}, "dipole_e_Å": 0.53}, {"state": "the saddle", "is": "a saddle", "energy_eV": 0.97, "lengths_Å": {"C134–Sc23": 2.3, "Si121–F111": 1.87, "Si121–C134": 2.64}, "angles_deg": {"Si121–C134–Sc23": 143, "C134–Si121–F111": 71}, "imaginary_wavenumber_per_cm": 187, "stiff_vibrations_per_cm": [1382, 1432, 3002, 3146, 3194], "bonded_neighbours_Å": {"Sc23": "F92 2.02, F99 2.02, F98 2.04, F70 2.06, F97 2.10, C134 2.30", "F111": "Si121 1.87, Sc22 2.02", "Si121": "C122 1.86, C130 1.87, C126 1.89, F111 1.87", "C134": "H137 1.08, H136 1.09, H135 1.10, Sc23 2.30"}, "bader_charges_e": {"Sc23": 2.21, "F111": -0.85, "Si121": 2.88, "C134": -0.49}, "gap_eV": {"r²SCAN+rVV10": 2.85, "HSE06-D3(BJ)": 4.02}, "dipole_e_Å": 0.83}, {"state": "the path's end", "is": "a minimum", "energy_eV": 0.09, "lengths_Å": {"C134–Sc23": 2.2, "Si121–F111": 1.69, "Si121–C134": 4.33}, "stiff_vibrations_per_cm": [1419, 1428, 2977, 3051, 3058], "bonded_neighbours_Å": {"Sc23": "F99 2.03, F92 2.04, F98 2.04, F97 2.12, F70 2.15, C134 2.20", "F111": "Si121 1.69, Sc22 2.13", "Si121": "F111 1.69, C130 1.84, C122 1.84, C126 1.86", "C134": "H137 1.10, H136 1.10, H135 1.10, Sc23 2.20"}, "bader_charges_e": {"Sc23": 2.17, "F111": -0.87, "Si121": 3.03, "C134": -0.48}, "gap_eV": {"r²SCAN+rVV10": 2.2, "HSE06-D3(BJ)": 3.47}, "dipole_e_Å": 1.0}, {"state": "the surface after the step", "is": "a minimum", "lengths_Å": {"C134–Sc23": 2.17}, "stiff_vibrations_per_cm": [1420, 1427, 2975, 3055, 3062], "bonded_neighbours_Å": {"Sc23": "F99 2.03, F98 2.04, F92 2.05, F97 2.15, F70 2.20, C134 2.17", "C134": "H136 1.10, H135 1.10, H137 1.10, Sc23 2.17"}, "bader_charges_e": {"Sc23": 2.15, "C134": -0.51}, "gap_eV": {"r²SCAN+rVV10": 1.74, "HSE06-D3(BJ)": 2.97}, "band_edges_from_the_vacuum_eV": {"r²SCAN+rVV10": {"highest_filled": -5.87, "lowest_empty": -4.13}, "HSE06-D3(BJ)": {"highest_filled": -6.51, "lowest_empty": -3.54}}, "dipole_e_Å": 0.19}, {"state": "the leaving gas", "is": "a molecule of SiC₃H₉F", "lengths_Å": {"Si121–F111": 1.61}, "bonded_neighbours_Å": {"F111": "Si121 1.61", "Si121": "F111 1.61, C130 1.86, C122 1.86, C126 1.86"}, "bader_charges_e": {"F111": -0.88, "Si121": 3.06}, "homo_lumo_gap_eV": {"r²SCAN+rVV10": 7.31, "HSE06-D3(BJ)": 7.63}}]}, "structures": {"about": "Positions in Å of the reacting groups and the atoms that hold them, with the vacuum along +z. The minima and saddles are r²SCAN+rVV10's. The slab is periodic in its plane, so two bonded atoms may be printed a cell apart.", "the path's start": "Sc22 10.17 5.07 16.36; Sc23 8.90 1.26 15.96; F70 8.90 1.33 13.99; F92 10.80 0.62 15.99; F97 9.54 3.16 16.03; F98 7.00 1.90 15.96; F99 8.26 -0.63 15.95; F111 10.07 4.90 18.19; Si121 8.76 1.39 20.38; C122 10.48 1.14 21.05; H123 10.87 0.17 20.76; H124 11.16 1.90 20.67; H125 10.48 1.20 22.14; C126 8.11 3.11 20.71; H127 8.04 3.31 21.78; H128 8.76 3.87 20.27; H129 7.11 3.22 20.28; C130 7.57 0.08 20.97; H131 7.49 0.10 22.06; H132 6.58 0.24 20.56; H133 7.90 -0.92 20.68; C134 8.87 1.24 18.48; H135 7.85 1.42 18.13; H136 9.57 2.02 18.17; H137 9.23 0.23 18.24", "the saddle": "Sc22 10.20 5.04 16.14; Sc23 8.90 1.29 16.07; F70 8.88 1.22 14.01; F92 10.80 0.61 16.12; F97 9.65 3.21 15.67; F98 6.95 1.83 15.88; F99 8.29 -0.63 16.24; F111 9.65 4.76 18.06; Si121 8.47 4.47 19.48; C122 9.71 5.31 20.59; H123 10.53 4.63 20.81; H124 10.13 6.21 20.16; H125 9.24 5.55 21.55; C126 7.17 5.59 18.70; H127 6.50 5.97 19.47; H128 7.63 6.44 18.19; H129 6.55 4.96 18.04; C130 7.49 3.36 20.63; H131 7.06 4.02 21.40; H132 6.68 2.85 20.12; H133 8.12 2.63 21.13; C134 8.78 2.20 18.18; H135 8.12 3.00 17.82; H136 9.80 2.47 18.43; H137 8.29 1.57 18.92", "the path's end": "Sc22 10.20 5.06 16.15; Sc23 8.90 1.23 16.16; F70 8.88 1.36 14.01; F92 10.83 0.59 15.99; F97 9.56 3.24 15.96; F98 6.95 1.81 16.00; F99 8.30 -0.71 16.14; F111 9.71 5.14 18.22; Si121 8.75 5.79 19.45; C122 9.48 7.46 19.74; H123 10.55 7.40 19.96; H124 9.33 8.12 18.88; H125 8.99 7.95 20.59; C126 7.03 5.90 18.74; H127 6.29 5.97 19.54; H128 6.95 6.85 18.19; H129 6.77 5.01 18.16; C130 8.91 4.58 20.83; H131 8.32 4.90 21.68; H132 8.57 3.59 20.52; H133 9.95 4.50 21.15; C134 8.93 1.62 18.32; H135 8.14 2.34 18.57; H136 9.89 2.03 18.67; H137 8.73 0.71 18.91"}, "notes_on_the_results": {"doubts": ["This path leaves the surface 0.50 eV above its lowest form, so its reaction energy, and any rise to its products, overstate what the exchange has to cost."]}, "run_times": ["search for a molecule's low forms with the learned potential OrbMol-v2, 2 runs (14 to 17 atoms): 22 to 34 s each on 8 vCPUs (AMD EPYC).", "search for the step's paths with the learned potential PET-MAD and D3(BJ) (137 atoms): 3,940 s on 16 vCPUs (Intel Xeon).", "r²SCAN+rVV10 relaxation, with the learned potential PET-MAD choosing the steps, 11 runs (120 to 137 atoms): 62 to 643 s each on 16 vCPUs (AMD EPYC, AMD EPYC 9755, Intel Xeon).", "r²SCAN+rVV10 single point, with a search for lower electronic states, 14 runs (120 to 137 atoms): 87 to 569 s each on 16 vCPUs (AMD EPYC, AMD EPYC 9755, Intel Xeon).", "r²SCAN+rVV10 relaxation of a molecule in the DFT code, with the learned potential PET-MAD choosing the steps, 3 runs (14 to 17 atoms): 24 to 40 s each on 8 vCPUs (AMD EPYC, Intel Xeon).", "r²SCAN+rVV10 single point of a molecule in the DFT code, with a search for lower electronic states, 5 runs (14 to 17 atoms): 28 to 65 s each on 8 vCPUs (AMD EPYC, Intel Xeon).", "r²SCAN+rVV10 search for saddles and their ends in the DFT code, with the learned potential PET-MAD choosing the steps (137 atoms): 3,255 s on 16 vCPUs (Intel Xeon).", "rev-vdW-DF2 single point of a molecule in the DFT code, with a search for lower electronic states, 4 runs (14 to 17 atoms): 20 to 50 s each on 8 vCPUs (AMD EPYC, Intel Xeon).", "RPBE single point of a molecule in the DFT code, with a search for lower electronic states, 4 runs (14 to 17 atoms): 11 to 31 s each on 8 vCPUs (AMD EPYC, Intel Xeon).", "HSE06-D3(BJ) single point of a molecule in the DFT code, with a search for lower electronic states, 3 runs (14 to 17 atoms): 30 to 38 s each on 8 vCPUs (AMD EPYC, Intel Xeon).", "ωB97M-V single point of a molecule in the DFT code, with a search for lower electronic states, 2 runs (14 to 17 atoms): 81 to 175 s each on 8 vCPUs (AMD EPYC, Intel Xeon).", "rev-vdW-DF2 single point, with a search for lower electronic states, 3 runs (120 to 123 atoms): 55 to 151 s each on 16 vCPUs (AMD EPYC, AMD EPYC 9755).", "RPBE single point, with a search for lower electronic states, 3 runs (120 to 123 atoms): 38 to 135 s each on 16 vCPUs (AMD EPYC, AMD EPYC 9755, Intel Xeon).", "HSE06-D3(BJ) single point, with a search for lower electronic states (120 atoms): 1,115 s on 16 vCPUs (Intel Xeon).", "ωB97M-V single point, with a search for lower electronic states (120 atoms): 3,091 s on 16 vCPUs (Intel Xeon).", "rev-vdW-DF2 single points on 4 structures in the DFT code, with a search for lower electronic states (137 atoms): 591 s on 16 vCPUs (Intel Xeon).", "RPBE single points on 4 structures in the DFT code, with a search for lower electronic states (137 atoms): 346 s on 16 vCPUs (Intel Xeon).", "HSE06-D3(BJ) single points on 4 structures in the DFT code, with a search for lower electronic states (137 atoms): 2,426 s on 16 vCPUs (AMD EPYC).", "ωB97M-V single points on 4 structures in the DFT code, with a search for lower electronic states (137 atoms): 16,907 s on 16 vCPUs (Intel Xeon Platinum 8488C).", "r²SCAN+rVV10 force constants by finite differences in the DFT code, 5 runs (120 to 137 atoms): 526 to 2,254 s each on 16 vCPUs (AMD EPYC, Intel Xeon).", "r²SCAN+rVV10 force constants by finite differences in the DFT code, 2 runs (14 to 17 atoms): 207 to 291 s each on 8 vCPUs (AMD EPYC, Intel Xeon).", "search for bound states with the learned potential PET-MAD and D3(BJ) (137 atoms): 257 s on 16 vCPUs (Intel Xeon).", "search for low forms with the learned potential PET-MAD and D3(BJ), 2 runs (116 to 123 atoms): 1,064 to 2,608 s each on 16 vCPUs (AMD EPYC, Intel Xeon).", "search for low forms with the learned potential PET-MAD and D3(BJ), 2 runs (116 to 120 atoms): 1,873 to 3,007 s each on 32 vCPUs (AMD EPYC).", "HSE06-D3(BJ) single point, with a search for lower electronic states, 2 runs (120 to 123 atoms): 21 to 24 s each on one H100.", "ωB97M-V single point, with a search for lower electronic states (120 atoms): 54 s on one H200.", "ωB97M-V single point, with a search for lower electronic states (123 atoms): 57 s on one H100.", "r²SCAN+rVV10 relaxation of a molecule in the DFT code, with the learned potential OrbMol-v2 choosing the steps, 2 runs (14 to 17 atoms): 19 to 21 s each on 16 vCPUs (AMD EPYC).", "HSE06-D3(BJ) single point of a molecule in the DFT code, with a search for lower electronic states (17 atoms): 10 s on one H200.", "ωB97M-V single point of a molecule in the DFT code, with a search for lower electronic states, 2 runs (14 to 17 atoms): 18 s each on one H200.", "a run of the DFT code that needed more memory (14 atoms): 55 s on 8 vCPUs (AMD EPYC)."]}